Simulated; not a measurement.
{"property": "adsorption energy", "adsorbate": "EtNH2", "adsorbate_name": "ethylamine", "adsorbate_formula": "C2H7N", "surface": "bare Ru(0001)", "series": ["Adsorption of ammonia and the primary amines, RNH2, on bare Ru(0001), changing the group R", "Adsorption of ethyl compounds, EtX, on bare Ru(0001), changing the head group X", "Adsorption of EtNH2 on the close-packed faces of bare metals, changing the metal", "Adsorption of EtNH2 on the metals, nitrides and oxides that meet in selective deposition, changing the surface", "Adsorption of EtNH2 on Ru(0001), changing how the surface is ended"], "definition": "The energy of the slab with one adsorbate, less those of the relaxed clean slab and the free adsorbate, so that a negative one means binding. It has no zero-point, thermal or spin–orbit term.", "method": "Plane-wave PAW DFT, with a dipole correction and Gaussian smearing of 0.2 eV, extrapolated to none. r²SCAN+rVV10 relaxed the slabs at a cutoff of 570 eV with a shifted 2×2 mesh, and their energies are single points with a shifted 3×3 mesh. rev-vdW-DF2 and vdW-DF2 each relaxed the lowest structure and its references again, with no search of its own (so a looser form may be lower in it) and with the slab scaled to its own lattice, at 510 eV (570 for vdW-DF2). The free adsorbate is in a box, at Γ with 0.01 eV of smearing, relaxed from a conformer that the learned potential OrbMol chose. The DFT code's cutoffs are the middle of a smooth edge, and its single points have its search for lower electronic states. The slab's runs have no spin.", "slab": "The slab was cut from the bulk crystal, with 4 atomic layers. The lowest 2 are held at the bulk's places. Its cell has 64 Ru, and one adsorbate on one side, which is 0.99 per nm².", "search": "The learned potential PET-MAD with D3 and another learned potential proposed poses from 240 starts and 48 further moves. DFT took a few steps in 9 trials, and went on to relax 4. The search was for the whole molecule, and didn't look for its reactions, whose products may lie much lower. Starts were put in contact, so a barrier may lie between the gas and a structure here.", "known_errors": "Against 16 measured energies of NH₃ and small organic molecules on Cu, Ag, Au and Pt, r²SCAN+rVV10 failed our check. It missed them by 0.22 eV on average (31% of their mean), always binding too strongly, and changes between like cases by 0.22 eV (42%). The other methods' errors in the energies were 11% in rev-vdW-DF2, 34% in vdW-DF2 and 55% in RPBE (4 cases). Against the RPA on its own structures, on Cu, Ru, Mo and TiN, r²SCAN+rVV10 bound molecules more strongly by 0.42 eV on average (44%, in 38 cases), and atoms and radicals by 0.45 eV (12%, in 17). rev-vdW-DF2 did so by 21% and 13%. In 70 random cases, two searches that were at least as thorough as this one differed by over 0.05 eV in five (by up to 1.2 eV, or about 50%), and in a sixth only one of them found a minimum with the molecule whole. So a lower structure is missed in a few per cent or more. In 25 cases, 1.3 to 2 times the area moved the energy by 0.02 eV on average (1%), and 0.19 at most. On ten metallic faces two more held layers moved CO's and O's energies by 0.06 eV on average (2%), and by 0.13 at most.", "adsorption_energy_eV": {"r²SCAN+rVV10": -1.58, "rev-vdW-DF2": -1.43, "vdW-DF2": -1.09}, "agreement": "The 3 functionals agree on the sign. They span 0.49 eV, or 31% of r²SCAN+rVV10's value.", "log10_of_the_desorption_rate_per_s": {"about": "Only an estimate, which takes the binding energy for the barrier. Its prefactor of 1e16 per second is assumed, and could be off by two or three powers of ten. Each 0.1 eV of error in the energy is about another, and r²SCAN+rVV10 mostly binds too strongly, so the true rate is probably higher, and may lie outside the range. A reaction may come first.", "150 °C": {"r²SCAN+rVV10": -3, "range_over_the_functionals": [-3, 3]}, "300 °C": {"r²SCAN+rVV10": 2, "range_over_the_functionals": [2, 6]}}, "in_r²SCAN+rVV10": {"geometry": {"about": "A bond here is a distance within 0.4 Å of the sum of two covalent radii, or 0.3 Å with H.", "binding": "Its N is bonded to 1 Ru of the surface.", "bonds_to_the_surface": {"adsorbate N (which had bonds to 1 C and 2 H) to surface Ru": {"ang": [2.19], "bond_index_ICOBI": [0.36]}}, "height_of_its_lowest_N_over_the_outermost_Ru_ang": 2.25, "its_most_changed_bonds_free_and_adsorbed_ang": {"C–N": [[1.464, 1.48]]}, "angles_free_and_adsorbed_deg": {"at its bonded N": [[106.4, 109.8, 110.5], [106.2, 109.7, 109.7]]}, "largest_move_in_the_slab_but_for_H_ang": {"Ru": 0.06}, "shortest_distance_to_its_periodic_images_ang": 7.87}, "parts_of_the_energy_eV": {"straining_the_slab": 0.05, "straining_the_adsorbate": 0.02, "joining_the_two_in_those_shapes": -1.65}, "rVV10's_term_within_the_whole_eV": -0.34, "bader_charges_e": {"net_on_the_adsorbate's_atoms": 0.12, "at_its_closest_bonds_before_and_after": {"adsorbate N (which had bonds to 1 C and 2 H)": [-1.04, -1.06], "surface Ru": [-0.06, 0.12]}}, "dipole_of_the_free_adsorbate_debye": 1.26, "work_function_clean_and_covered_eV": [5.15, 4.05], "d_band_centre_of_the_clean_site_from_the_fermi_level_eV": {"Ru": -1.59}, "structure": {"about": "In Å, from the slab's nearest atom, with z along the outward normal.", "cell_ang": [[10.788, 0.0, 0.0], [-5.394, 9.343, 0.0], [0.0, 0.0, 27.0]], "adsorbate": ["C 0.91 -0.53 4.44", "C 1.09 -0.63 2.94", "N -0.02 0.01 2.19", "H -0.01 -1.02 4.76", "H 1.75 -1.02 4.95", "H 0.88 0.51 4.77", "H 2.02 -0.15 2.61", "H 1.13 -1.67 2.61", "H -0.09 0.99 2.46", "H -0.91 -0.41 2.46"], "nearest_atoms_of_the_slab": ["Ru 0.00 0.00 0.00", "Ru 1.35 -2.36 -0.07", "Ru 2.72 0.01 -0.07", "Ru -2.73 0.00 -0.07", "Ru -1.37 2.36 -0.07", "Ru 1.36 2.36 -0.07", "Ru -1.37 -2.36 -0.07", "Ru 4.04 -2.33 -0.06", "Ru -0.01 -4.67 -0.06", "Ru 4.04 2.34 -0.06"]}}, "as_the_other_functionals_relaxed_it": {"rev-vdW-DF2": {"lattice_longer_by_percent": 0.5, "bond_from_its_N_to_Ru_ang": 2.2}, "vdW-DF2": {"lattice_longer_by_percent": 3.6, "bond_from_its_N_to_Ru_ang": 2.3}}, "orbital_levels_from_the_vacuum_eV": {"about": "An empty level within 1.2 eV of the vacuum is left out.", "r²SCAN+rVV10": {"free_adsorbate": {"highest_filled": -5.68}}}, "runs_below": "They are those on the slab with its adsorbate, and any that ran out of memory. The references' had like inputs, and are left out with their warnings. The first steps were stopped after six on purpose, which the DFT code can call a failure.", "run_times": ["relaxations with a learned potential, and not DFT (74 atoms): 62 s on one shared H100.", "search for poses with the learned potential PET-MAD-S 1.6.0 and D3 (74 atoms): 724 s on 16 vCPUs (Intel Xeon).", "r²SCAN+rVV10 first steps from several poses in the DFT code, 3 runs (74 atoms): 162 to 708 s each on 8 vCPUs (AMD EPYC).", "r²SCAN+rVV10 relaxation, 3 runs (74 atoms): 77 to 431 s each on 8 vCPUs (AMD EPYC).", "r²SCAN+rVV10 single point, 2 runs (74 atoms): 720 to 1,251 s each on 8 vCPUs (Intel Xeon).", "rev-vdW-DF2 relaxation (74 atoms): 168 s on 8 vCPUs (AMD EPYC).", "rev-vdW-DF2 single point (74 atoms): 99 s on 8 vCPUs (AMD EPYC).", "vdW-DF2 relaxation (74 atoms): 183 s on 8 vCPUs (AMD EPYC).", "vdW-DF2 single point (74 atoms): 107 s on 8 vCPUs (AMD EPYC)."]}